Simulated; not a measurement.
{"formula": "AgVF5", "space_group": "C2/c", "property": "Bader charges", "method": {"name": "r²SCAN+U (U = 1 eV on V), with Bader's analysis of the density", "program": "our DFT code", "known_error": "In our tests on over 100 crystals, our DFT code's and VASP's mean charges of an element differed by 0.01 e in the median, and by about 0.3 e at most, in perchlorates, where our DFT code's match a calculation with all the electrons."}, "notes": ["Sites are numbered by element in the order of the structure's list, and are given only where an element's atoms differ by 0.05 e or more.", "A Bader charge is not an oxidation state: in a salt it's usually smaller, and in an alloy it also counts how the atoms share the space.", "Our own script averages the atoms' charges, and gives any maximum of the density on a bond between two like atoms of a non-metal or metalloid to those atoms.", "The remaining notes are on the crystal's structure and ground state.", "In our tests on five chlorides and bromides, the gap in r²SCAN with a U was up to 1.5 eV too narrow. We have tested no fluoride, whose gap may be several eV too narrow.", "r²SCAN+U can choose the wrong magnetic order, or give one to a crystal that really has none.", "A U can give moments to a compound with one d electron that really has none, as it does the metal SrVO₃, and VO₂, whose ions really pair."], "caution": "The crystal's structure or ground state is in some doubt; see the notes after the results.", "values": {"mean_charges_e": {"Ag": 0.88, "V": 2.43, "F": -0.66}, "charges_of_unlike_sites_e": {"F1": -0.7, "F2": -0.69, "F3": -0.62}, "mean_basin_volumes_Å3": {"Ag": 19.9, "V": 6.6, "F": 15.0}}, "structure": {"cell": {"a": 8.879, "b": 6.523, "c": 7.658, "beta": 112.25}, "sites": [["Ag", "4e", 0, 0.4799, 0.25], ["V", "4a", 0, 0, 0], ["F", "4e", 0, 0.0391, 0.25], ["F", "8f", 0.0529, 0.2764, 0.0018], ["F", "8f", 0.2089, 0.0678, 0.5999]], "relaxed_in": "r²SCAN+U (U = 1 eV on V)", "starting_structure": "a calculated one from the Alexandria database"}, "ground_state": {"method": "r²SCAN+U", "program": "our DFT code", "energy_above_hull_meV_per_atom": 0, "magnetic_order": "antiferromagnetic", "kind_of_order_is_decided_in_this_method": false}, "notes_on_the_results": {"notes": ["The remaining notes are on the crystal's structure and ground state.", "The magnetic order is undecided, since the lowest states are too close to rank with confidence.", "The gap depends on the order: in r²SCAN+U and on the same k-points, another state, with a net moment of 1.0 μB per formula unit, has a gap that is 0.19 eV narrower."]}, "run_times": {"this_property": ["Our DFT code, r²SCAN+U single point with Bader charges (14 atoms, 196 k-points, spin-polarised): 28 s on 16 vCPUs (AMD EPYC)."]}}